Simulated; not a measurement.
{"formula": "CeGdAl2O6", "space_group": "Imm2", "property": "Mössbauer parameters", "of": {"nucleus": "155Gd"}, "method": {"name": "r²SCAN", "program": "dft", "known_error": "In our tests its isomer shifts missed 17 measured ones by 0.02 mm/s on average, of a range of 0.7."}, "notes": ["The parameters are for atoms at rest. Velocities are for the γ ray of 86.5 keV. They are calculated without the U, on the structure and in the magnetic order that r²SCAN+U gave. The coupling is eQVzz, for the ground level's tabulated quadrupole moment Q of +1270 mb (Stone, IAEA, INDC(NDS)-0833, 2021).", "The isomer shift is against a source in SmPd₃, from the density at the nucleus by a straight line that is fitted to the measured shifts of 17 sites. Thirteen of those sites are in closely related silicides, and none is in an oxide. In our tests on three metals, Vzz was 0.4 to 1.6 times the measured one.", "Spin–orbit coupling is left out, which can move the gradients at and beside Ce and Gd. In our tests it moved some heavy elements' by next to nothing, and Bi's in Bi₂Se₃ by over half.", "The gradients are those of the magnetic state, whose order, uneven filling of the orbitals or slight distortion can give a site a gradient or an asymmetry that the structure's symmetry forbids.", "The remaining notes are on the crystal's structure and ground state.", "In our tests on UO₂, CeO₂ and CeF₃, the gap in r²SCAN+U was about 1 to 3 eV too narrow (against the measured gaps in Chen and Kaltsoyannis, J. Phys. Chem. C 126, 11426, 2022; Lukens et al., Chemical Science, 2023; and Itoh et al., Journal of Luminescence, 2009).", "r²SCAN+U can choose the wrong magnetic order, or give one to a crystal that really has none."], "caution": "The crystal's structure or ground state is in some doubt; see the notes after the results.", "values": {"sites": {"Gd": {"isomer_shift_mm_per_s": 0.6, "quadrupole_coupling_mm_per_s": -4.07, "Vzz_1e21_V_per_m2": -9.24, "asymmetry": 0.49, "Vzz_axis": "along c (towards a neighbouring O)"}}}, "structure": {"cell": {"a": 5.298, "b": 7.481, "c": 5.322}, "sites": [["Ce", "2a", 0, 0, 0], ["Gd", "2b", 0, 0.5, 0.0111], ["Al", "4d", 0, 0.2499, 0.5016], ["O", "2a", 0, 0, 0.4431], ["O", "2b", 0, 0.5, 0.5738], ["O", "8e", 0.2448, 0.2849, 0.2455]], "relaxed_in": "r²SCAN+U (U = 1 eV on Ce)", "starting_structure": "a guess, made by putting other elements into another crystal's structure, and relaxing or resizing it with learned potentials"}, "ground_state": {"method": "r²SCAN+U", "program": "dft", "energy_above_hull_meV_per_atom": 11, "magnetic_order": "ferrimagnetic", "kind_of_order_is_decided_in_this_method": false}, "notes_on_the_results": {"notes": ["No hyperfine field is given, since in our tests at Eu and Gd its contact part was 3 to 8 times the whole measured field.", "The remaining notes are on the crystal's structure and ground state.", "The magnetic order is undecided, since the lowest states are too close to rank with confidence.", "The electrons with a U may settle in several states, and this is the lowest that a search found in this cell."]}, "run_times": {"this_property": ["r²SCAN single point (10 atoms, 96 k-points, spin-polarised): 2.2 min on 4 vCPUs (Intel Xeon).", "r²SCAN single point (10 atoms, 7×7×7 k-mesh, spin-polarised): 24 s on 16 vCPUs (AMD EPYC).", "r²SCAN single point with electric field gradients (10 atoms, 7×7×7 k-mesh, spin-polarised): 27 s on 16 vCPUs (AMD EPYC).", "Together these used 22 vCPU-minutes."]}}